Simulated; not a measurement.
{"formula": "NH4AlF4", "space_group": "P4_2/mbc", "property": "phonon spectrum", "method": {"name": "harmonic phonons by finite displacements in r²SCAN+rVV10", "program": "The DFT code for the forces and phonopy 4.13 for the interpolation, with our own scripts for the force constants and sums", "known_error": "In our tests of r²SCAN on insulators without moments, the highest optical frequency at Γ, without any longitudinal shift, was typically 1.3% from the measured one (91 crystals) and the entropy at 298 K 1.2% (62), with nine in ten within about 6 and 4%, but one soft polar mode was 30% too low."}, "notes": ["The force constants are from frozen waves at 6 distinct wavevectors, on a superlattice that is at least 10 Å across.", "The LO–TO splitting is from Born charges and ε∞ found by perturbation theory with r²SCAN.", "The sums over the modes are given whether or not the crystal survives to each temperature, and leave out anharmonicity and thermal expansion.", "An instability between the calculated wavevectors could be missed, as could a weak one to a uniform strain.", "The Debye temperature is that of a Debye spectrum with the same mean frequency, and can lie far from the usual one, which rests on the sound waves.", "The dispersion's lines are in the reciprocal axes of the conventional cell, and run from Γ up to the wave that doubles the primitive cell. A point with * is interpolated, which is least sure for the lowest branches, and can make a real mode imaginary. At ζ = 0 the longitudinal modes have their shift for that direction. Only the lowest and the highest modes are listed, and … stands for the rest.", "The remaining notes are on the crystal's structure and ground state.", "The gap in r²SCAN+rVV10 is typically 20 to 30% too narrow, by our tests."], "caution": "Some of these results are doubtful; see the notes after them.", "structure": {"cell": {"a": 5.016, "c": 12.609}, "sites": [["N", "4b", 0, 0, 0.25], ["H", "16i", 0.0013, 0.1684, 0.2033], ["Al", "4c", 0, 0.5, 0], ["F", "8f", 0, 0.5, 0.1407], ["F", "8h", 0.1958, 0.1962, 0]], "relaxed_in": "r²SCAN+rVV10", "starting_structure": "a measured one from the Crystallography Open Database"}, "values": {"has_imaginary_modes": null, "highest_frequency_cm-1": 3362, "optical_frequencies_at_gamma_cm-1": [33, 33, 55, 55, 65, 65, 123, 139, 139, 156, 156, 171, 179, 179, 182, 183, 183, 194, 211, 211, 213, 213, 223, 223, 236, 238, 238, 244, 244, 258, 258, 259, 259, 265, 265, 281, 303, 340, 340, 341, 341, 344, 344, 351, 351, 383, 383, 415, 419, 423, 423, 424, 434, 434, 438, 438, 439, 439, 451, 475, 477, 479, 480, 523, 528, 534, 535, 548, 548, 561, 561, 629, 629, 630, 630, 639, 652, 653, 661, 663, 763, 1439, 1454, 1464, 1464, 1465, 1465, 1504, 1504, 1531, 1531, 1533, 1533, 1706, 1708, 1708, 1709, 1758, 1758, 1813, 1813, 3251, 3251, 3268, 3269, 3288, 3288, 3288, 3288, 3289, 3289, 3289, 3289, 3328, 3330, 3330, 3362], "frequencies_at_zone_boundary_cm-1": {"M": [19, 19, 104, 104, 134, 134, 134, 134, 140, 140, 155, 155, 160, 160, 171, 171, 172, 172, 187, 187, 226, 226, 237, 237, 238, 238, 240, 240, 242, 242, 262, 262, 262, 262, 265, 265, 294, 294, 299, 299, 309, 309, 314, 314, 348, 348, 353, 353, 364, 364, 374, 374, 393, 393, 414, 414, 427, 427, 446, 446, 470, 470, 497, 497, 504, 504, 508, 508, 603, 603, 604, 604, 620, 620, 624, 624, 624, 624, 624, 624, 644, 644, 667, 667, 1456, 1456, 1460, 1460, 1498, 1498, 1502, 1502, 1518, 1518, 1518, 1518, 1715, 1715, 1721, 1721, 1775, 1775, 1775, 1775, 3242, 3242, 3242, 3242, 3284, 3284, 3285, 3285, 3330, 3330, 3335, 3335, 3335, 3335, 3341, 3341], "Z": [35, 35, 38, 38, 47, 47, 54, 54, 81, 81, 146, 146, 151, 151, 176, 176, 183, 183, 186, 186, 195, 195, 222, 222, 224, 224, 239, 239, 244, 244, 252, 252, 256, 256, 259, 259, 266, 266, 292, 292, 340, 340, 342, 342, 344, 344, 351, 351, 383, 383, 418, 418, 426, 426, 432, 432, 437, 437, 438, 438, 440, 440, 476, 476, 480, 480, 525, 525, 534, 534, 550, 550, 560, 560, 629, 629, 630, 630, 646, 646, 662, 662, 762, 762, 1454, 1454, 1464, 1464, 1464, 1464, 1503, 1503, 1532, 1532, 1532, 1532, 1707, 1707, 1708, 1708, 1758, 1758, 1813, 1813, 3251, 3251, 3269, 3269, 3288, 3288, 3288, 3288, 3288, 3288, 3289, 3289, 3330, 3330, 3362, 3362], "A": [67, 67, 67, 67, 134, 134, 134, 134, 147, 147, 147, 147, 172, 172, 172, 172, 178, 178, 178, 178, 230, 230, 230, 230, 242, 242, 242, 242, 250, 250, 250, 250, 262, 262, 262, 262, 296, 296, 296, 296, 310, 310, 310, 310, 357, 357, 357, 357, 364, 364, 364, 364, 402, 402, 402, 402, 437, 437, 437, 437, 484, 484, 484, 484, 506, 506, 506, 506, 603, 603, 603, 603, 622, 622, 622, 622, 624, 624, 624, 624, 656, 656, 656, 656, 1458, 1458, 1458, 1458, 1500, 1500, 1500, 1500, 1518, 1518, 1518, 1518, 1718, 1718, 1718, 1718, 1775, 1775, 1775, 1775, 3242, 3242, 3242, 3242, 3284, 3284, 3284, 3284, 3331, 3331, 3331, 3331, 3339, 3339, 3339, 3339], "X": [69, 69, 86, 86, 112, 112, 136, 136, 137, 137, 155, 155, 156, 156, 163, 163, 187, 187, 198, 198, 202, 202, 213, 213, 216, 216, 222, 222, 245, 245, 265, 265, 267, 267, 276, 276, 299, 299, 303, 303, 314, 314, 324, 324, 380, 380, 389, 389, 403, 403, 413, 413, 423, 423, 434, 434, 445, 445, 450, 450, 456, 456, 465, 465, 475, 475, 497, 497, 507, 507, 508, 508, 579, 579, 579, 579, 645, 645, 676, 676, 700, 700, 708, 708, 1465, 1465, 1471, 1471, 1494, 1494, 1495, 1495, 1512, 1512, 1518, 1518, 1726, 1726, 1731, 1731, 1766, 1766, 1766, 1766, 3247, 3247, 3247, 3247, 3288, 3288, 3288, 3288, 3311, 3311, 3316, 3316, 3336, 3336, 3346, 3346], "R": [73, 73, 83, 83, 120, 120, 120, 120, 145, 145, 145, 145, 168, 168, 168, 168, 184, 184, 185, 185, 209, 209, 212, 212, 222, 222, 224, 224, 248, 248, 256, 256, 268, 268, 274, 274, 299, 299, 302, 302, 314, 314, 324, 324, 384, 384, 386, 386, 404, 404, 413, 413, 422, 422, 437, 437, 437, 437, 455, 455, 461, 461, 470, 470, 476, 476, 484, 484, 507, 507, 508, 508, 579, 579, 579, 579, 661, 661, 662, 662, 704, 704, 705, 705, 1465, 1465, 1470, 1470, 1494, 1494, 1495, 1495, 1512, 1512, 1518, 1518, 1728, 1728, 1729, 1729, 1766, 1766, 1766, 1766, 3247, 3247, 3248, 3248, 3288, 3288, 3288, 3288, 3311, 3311, 3316, 3316, 3336, 3336, 3346, 3346]}, "dispersion_cm-1": {"(ζ, 0, 0)": {"ζ = 0": [0, 0, 0, 33, 33, 55, 55, 65, 65, 123, 139, 139, 156, 171, 171, 179, 179, 182, 183, 183, 194, "…", 3328, 3330, 3330, 3334, 3362], "ζ = 1/4*": [50, 51, 68, 70, 84, 85, 99, 108, 113, 117, 136, 163, 171, 172, 174, "…", 3327, 3330, 3331, 3334, 3355], "ζ = 1/2": [69, 69, 86, 86, 112, 112, 136, 136, 137, 137, 155, 155, 156, 156, 163, 163, 187, 187, 198, 198, 202, 202, 213, 213, 216, 216, 223, 223, 245, 245, "…", 3288, 3288, 3311, 3311, 3316, 3316, 3336, 3336, 3346, 3346]}, "(ζ, ζ, 0)": {"ζ = 0": [0, 0, 0, 33, 33, 55, 55, 65, 65, 123, 139, 139, 156, 171, 171, 179, 179, 182, 183, 183, 194, "…", 3328, 3330, 3330, 3334, 3362], "ζ = 1/4*": [41, 70, 74, 86, 86, 103, 106, 108, 139, 153, 153, 157, 170, 172, 178, 184, "…", 3328, 3332, 3335, 3337, 3339], "ζ = 1/2": [19, 19, 104, 104, 134, 134, 134, 134, 140, 140, 155, 155, 160, 160, 171, 171, 172, 172, 187, 187, 226, 226, 237, 237, 238, 238, 240, 240, 242, 242, "…", 3285, 3285, 3330, 3330, 3335, 3335, 3335, 3335, 3341, 3341]}, "(0, 0, ζ)": {"ζ = 0": [0, 0, 0, 33, 33, 55, 55, 65, 65, 123, 139, 139, 156, 156, 171, 179, 179, 182, 183, 183, 211, 211, 213, 213, 223, 223, "…", 3289, 3289, 3330, 3330, 3362, 3362], "ζ = 1/4*": [20, 20, 37, 37, 42, 51, 51, 61, 61, 111, 142, 142, 155, 155, 172, 181, 182, 182, 182, 183, 202, 202, 219, 219, "…", 3289, 3289, 3330, 3330, 3362, 3362], "ζ = 1/2": [35, 35, 38, 38, 47, 47, 54, 54, 81, 81, 146, 146, 151, 151, 176, 176, 183, 183, 186, 186, 195, 195, 222, 222, 224, 224, 239, 239, 244, 244, "…", 3288, 3288, 3289, 3289, 3289, 3289, 3330, 3330, 3362, 3362]}}, "density_of_states": {"bin_width_cm-1": 200, "percent_of_modes": [17, 25, 20, 8, 0, 0, 0, 10, 6, 0, 0, 0, 0, 0, 0, 0, 13]}, "mean_frequency_cm-1": 949, "mean_frequency_by_element_cm-1": {"N": 633, "H": 1769, "Al": 468, "F": 328}, "debye_temperature_of_the_mean_frequency_K": 1820, "widest_gap_cm-1": 1429, "branch_groups": [{"branches": 84, "range_cm-1": [0, 763], "kinetic_energy_percent": {"F": 57, "H": 17, "Al": 14, "N": 11}}, {"branches": 12, "range_cm-1": [1439, 1533], "kinetic_energy_percent": {"H": 88, "N": 12}}, {"branches": 8, "range_cm-1": [1706, 1813], "kinetic_energy_percent": {"H": 100}}, {"branches": 4, "range_cm-1": [3242, 3269], "kinetic_energy_percent": {"H": 100}}, {"branches": 12, "range_cm-1": [3284, 3362], "kinetic_energy_percent": {"H": 91}}], "zero_point_energy_meV_per_atom": 176.5, "vibrational_free_energy_meV_per_atom": {"50 K": 176, "100 K": 175, "200 K": 169, "298 K": 158, "600 K": 97, "1000 K": -26}, "vibrational_entropy_J_per_K_mol_atoms": {"50 K": 0.8, "100 K": 3.1, "200 K": 8.6, "298 K": 13.5, "600 K": 24.5, "1000 K": 34.3}, "isochoric_heat_capacity_J_per_K_mol_atoms": {"50 K": 1.7, "100 K": 5.3, "200 K": 10.7, "298 K": 13.7, "600 K": 17.8, "1000 K": 20.4}, "isochoric_specific_heat_at_298_K_J_per_g_K": 1.13, "mean_on_site_force_constant_N_per_m": {"N": 1047, "H": 263, "Al": 407, "F": 157}, "rms_displacement_along_one_axis_at_298_K_Å": null, "rms_displacement_along_one_axis_at_0_K_Å": null, "rms_displacement_by_axis_at_298_K_Å": null}, "ground_state": {"method": "r²SCAN+rVV10", "program": "dft", "energy_above_hull_meV_per_atom": 0, "magnetic_order": "none"}, "notes_on_the_results": {"notes": ["The mode of 19 cm⁻¹ at M is within the calculation's noise of zero, and so might be imaginary.", "The optical frequencies at Γ are without the shift of the longitudinal modes, which takes none above the highest.", "The zone's boundary is listed only where a wave doubles the cell. The softest mode there has 90% of its kinetic energy on F. F moves furthest.", "A mode at Γ or on the zone's boundary is too soft, beside the calculation's noise, to be sure of its frequency or that it's real, so the displacements are unsettled and may be far off, and the sums at 50 to 200 K are less sure than the rest."]}, "run_times": {"this_property": ["r²SCAN+rVV10 single point (40 atoms, 64 k-points): 24 s on 4 vCPUs (AMD EPYC).", "r²SCAN+rVV10 single point, 79 runs: from 11 s (40 atoms, 64 k-points) to 34 s (80 atoms, 32 k-points) on 16 vCPUs (AMD EPYC), summing to 31 min.", "r²SCAN DFPT permittivity and Born charges with their ground state (40 atoms, 32 k-points, further k-points of its own for the field's response): 14 s on 16 vCPUs (AMD EPYC).", "phonopy, phonon spectrum and thermal properties from given force constants (40 atoms): 6 s on 4 vCPUs (AMD EPYC).", "phonopy, phonon density of states from given force constants (40 atoms): 3 s on 4 vCPUs (AMD EPYC).", "phonopy, phonon dispersion from given force constants (40 atoms): 2 s on 4 vCPUs (AMD EPYC).", "Together these used 8.3 vCPU-hours."]}}